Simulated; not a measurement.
{"formula": "NaTlPuF6", "space_group": "P-31c", "property": "relaxed structure and formation energy", "method": {"name": "r²SCAN+U (U = 1 eV on Pu)", "program": "dft", "known_error": "On 18 oxides and halides of Np and Pu in our tests, each left out of the fit of its elements' energies, it missed measured formation enthalpies by 0.04 eV per atom on average, but, partly against estimated enthalpies, it put some halides 0.05 to 0.27 too low."}, "notes": ["A learned potential took the relaxation's first steps, and DFT finished it. No distortion of lower symmetry was looked for, except any that an order of spins or orbitals brings, so the crystal may be unstable against one.", "The values with spin–orbit coupling rest on a further run, with no atom moved and the spins started along c. All the others leave it out.", "The hull is built from a list of measured and predicted phases of these elements, in the same method. Most of those were relaxed by a learned potential and then loosely by DFT, which in a few left the potential's cell as it was.", "The energies of the metals with a U, and of O₂, F₂ and Cl₂, each have a shift that is fitted to measured formation enthalpies.", "The density takes Pu's mass number as 244.", "The formation energy is relative to bcc Na, hcp Tl, Pu's fitted energy and F₂'s fitted energy.", "Our list of phases has no other structure of this formula, so none was compared.", "The moments on plutonium are the spins alone, without the orbital moment, which opposes the spin and is usually as large or larger. The real moments on plutonium, and their order, may be quite different, or they may vanish.", "Plutonium has no stable isotope, so this crystal is radioactive.", "The formation energy isn't corrected for spin–orbit coupling.", "In our tests on NpO₂ and PuO₂, the gap in r²SCAN+U was 0.9 to 1.4 eV too narrow (against the measured gaps in McCleskey et al., J. Appl. Phys. 113, 013515, 2013).", "With spin–orbit coupling a gap in r²SCAN+U is usually too narrow, so it needn't be nearer the real one than the gap without.", "r²SCAN+U can choose the wrong magnetic order, or give one to a crystal that really has none."], "caution": "Some of these results are doubtful; see the notes after them.", "values": {"formation_energy_eV_per_atom": -3.219, "energy_above_hull_meV_per_atom": 86, "band_gap_eV": 2.19, "gap_is_direct": true, "least_direct_gap_eV": 2.19, "density_g_per_cm3": 5.43, "volume_Å3_per_atom": 19.88, "magnetic_order": "ferromagnetic", "kind_of_order_is_decided_in_this_method": false, "net_moment_μB_per_formula_unit": 4.0, "band_gap_with_spin_orbit_eV": 2.02, "dimensions_of_bonding": 3, "is_polar": false, "nearest_neighbours_Å": {"Pu–F": 2.17, "Na–F": 2.31, "Tl–F": 2.8}, "neighbours": {"Na": "6 F at 2.31 Å [NaF₆ octahedron, angles 74 to 97°]", "Tl": "6 F at 2.80 Å [TlF₆ octahedron]", "Pu": "6 F at 2.17 Å [PuF₆ octahedron, angles 80 to 94°]", "F": "1 Pu at 2.17 Å, 1 Na at 2.31 Å and 1 Tl at 2.80 Å"}, "shortest_distances_of_other_pairs_Å": {"Na–Pu": 3.5}, "lowest_mixture_of_other_formulas": [{"formula": "Na2PuF6", "space_group": "P-3", "share_of_atoms": 0.5, "formation_energy_eV_per_atom": -3.555, "structure_is_by_analogy": true}, {"formula": "Tl2PuF6", "space_group": "Cmcm", "share_of_atoms": 0.5, "formation_energy_eV_per_atom": -3.053, "structure_is_by_analogy": true}], "energy_above_that_mixture_meV_per_atom": 86}, "structure": {"cell": {"a": 6.068, "c": 11.225}, "sites": [["Na", "2c", "1/3", "2/3", 0.25], ["Tl", "2b", 0, 0, 0], ["Pu", "2d", "2/3", "1/3", 0.25], ["F", "12i", 0.0173, 0.3801, 0.6476]], "relaxed_in": "r²SCAN+U (U = 1 eV on Pu)", "before_relaxation": {"source": "a calculated one from the Alexandria database", "space_group": "P-31c", "cell": {"a": 6.143, "c": 11.347}, "sites": [["Na", "2c", "1/3", "2/3", 0.25], ["Tl", "2b", 0, 0, 0], ["Pu", "2d", "2/3", "1/3", 0.25], ["F", "12i", 0.0252, 0.3832, 0.6472]]}}, "notes_on_the_results": {"notes": ["The lowest orders that were compared lie within 1 meV per magnetic atom of each other, so in this method the crystal would order only below about 10 K, if at all, unless other pairs of spins couple more strongly.", "Through its 6 F, Na shares edges with 3 Pu, and corners with 6 Tl. Through its 6 F, Tl shares corners with 6 Na and 6 Pu. Through its 6 F, Pu shares edges with 3 Na, and corners with 6 Tl.", "The magnetic order is undecided, since the lowest states are too close to rank with confidence.", "The gap depends on the order: in r²SCAN+U and on the same k-points, another state, with opposed spins and no net moment, has a gap that is 0.06 eV wider.", "An order of the f orbitals strains the crystal by up to 1.8% and shifts atoms by up to 0.06 Å, which is averaged out in the structure that is given.", "Occupations of the f shells' natural orbitals, out of 1 for each spin, with U = 1 eV on Pu: Pu, majority 0.99 × 4, 0.14, 0.12, 0.08 and minority 0.11, 0.10, 0.09, 0.04 × 3, 0.00. These 5f orbitals are found without spin–orbit coupling, which would mix them, so the real states are combinations of them.", "The electrons with a U may settle in several states, and this is the lowest that a search found in this cell. The orbitals with a U have less symmetry than the starting structure, and the atoms were free to follow. An order of f orbitals can distort a crystal far more here than it really does.", "The band gap is direct, at a point near k = (0.38, −0.19, 0.12). Both edges of the gap belong to the majority spin. The conduction bands are as low at a point near k = (0.32, −0.12, 0.45), to within 0.01 eV. Here k is in the reciprocal axes of the conventional cell."]}, "run_times": {"relaxation_and_ground_state": ["The learned potential PET-OMat, first guess at the structure, which DFT may not use (18 atoms): 17 s on 4 vCPUs (Intel Xeon).", "r²SCAN+U single point, 12 runs (18 atoms, spin-polarised): from 31 s (18 k-points, light settings) to 2.4 min (30 k-points) on 4 vCPUs (Intel Xeon), summing to 15 min.", "r²SCAN+U single point, 8 runs (36 atoms, spin-polarised, light settings): from 15 s (15 k-points) to 1.8 min (16 k-points) on 16 vCPUs, summing to 6.5 min.", "r²SCAN+U search for the lowest filling of the orbitals, 3 runs (18 atoms, 12 k-points, spin-polarised, light settings): 49 s to 3.6 min each on 4 vCPUs (Intel Xeon), summing to 6.8 min.", "r²SCAN+U relaxation, 5 runs (18 atoms, spin-polarised): from 61 s (32 k-points, 2 steps) to 3.4 min (30 k-points, 10 steps) on 16 vCPUs, summing to 12 min.", "r²SCAN+U single point with band energies, 3 runs (18 atoms, spin-polarised): from 11 s (16 k-points, bands at 19 k-points) to 83 s (108 k-points, bands at 35 k-points) on 16 vCPUs, summing to 2.7 min.", "r²SCAN+U+SOC single point with band energies, 2 runs (18 atoms, 16 k-points): 72 s (bands at 19 k-points) and 6.4 min (with a search for the band edges over many further k-points) on 16 vCPUs (AMD EPYC).", "Together these used 9.1 vCPU-hours."]}}